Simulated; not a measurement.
{"formula": "Tl6SeI4", "space_group": "P4/mnc", "property": "refractive index and optical absorption", "method": {"name": "r²SCAN+rVV10 by independent particles, moved to HSE06's gap, without excitons, local fields, phonons or spin–orbit coupling", "program": "dft", "known_error": "In our tests on 54 crystals with direct gaps over 1.2 eV, it missed the refractive index measured below the gap by 3% on average, while Abbe numbers were about a quarter too high, and absorption near the edge was often only half the measured."}, "notes": ["If p, d or f levels of Tl and I form a band edge, spin–orbit coupling mixes them, which can shrink the spread between polarisations.", "The onsets share the error of HSE06's gap. In our tests on ten halides of Tl or Pb, HSE06 without spin–orbit coupling missed the measured gap by 0.3 eV on average, either way.", "In our tests on five halides of Tl or Pb, HSE06's gap with the coupling was 0.4 to 1.0 eV narrower than the measured one.", "The remaining notes are on the crystal's structure and ground state.", "Without spin–orbit coupling, the gap in r²SCAN+rVV10 of a halide of Tl or Pb is typically about 10% too narrow.", "With spin–orbit coupling a gap in r²SCAN+rVV10 is usually too narrow, so it needn't be nearer the real one than the gap without."], "caution": "Some of these results are doubtful; see the notes after them.", "values": {"refractive_index_at_long_wavelengths": 2.69, "electronic_permittivity": 7.23, "refractive_index_at_589_nm": 3.06, "refractive_index_at_589_nm_by_polarisation": {"across c": 2.96, "along c": 3.26}, "birefringence_at_long_wavelengths": 0.107, "birefringence_at_589_nm": 0.296, "abbe_number": null, "onset_of_direct_absorption_at_1_per_μm_eV": 2.0, "onset_above_band_gap_eV": 0.09, "onset_of_direct_absorption_at_10_per_μm_eV": 2.81, "direct_absorption_at_589_nm_per_μm": 1.5, "efficiency_of_an_ideal_solar_cell_0.5_μm_thick_by_direct_absorption_percent": 20.5}, "structure": {"cell": {"a": 9.126, "c": 9.696}, "sites": [["Tl", "4e", 0, 0, 0.3064], ["Tl", "8h", 0.1106, 0.3181, 0], ["Se", "2a", 0, 0, 0], ["I", "8g", 0.1632, 0.6632, 0.25]], "relaxed_in": "r²SCAN+rVV10", "starting_structure": "a measured one from the Crystallography Open Database"}, "measured": ["The measured optical gap is 1.86 eV, at an unstated temperature, taken here to be of the form with space group P4/mnc (quoted by Biswas et al., Bulletin of the American Physical Society, 2013).", "A measured optical gap includes the effect of vibrations, which usually narrow it, by as much as 1 eV in the widest gaps. The exciton's binding lowers it too, and only some calculations include that. It can lie above a calculated one where the gap is indirect or forbidden, or where it is read from a Tauc plot, which depends on the kind of transition that is assumed."], "ground_state": {"method": "r²SCAN+rVV10", "program": "dft", "energy_above_hull_meV_per_atom": 0, "magnetic_order": "none"}, "notes_on_the_results": {"notes": ["Every transition is moved up by 0.24 eV, which makes the least direct gap 1.91 eV, as in HSE06. That is also its band gap.", "The transition across r²SCAN+rVV10's least direct gap, at Γ, is allowed: its Kane energy 2|p|²/m is 2.91 eV, as a mean over polarisations (0.00 across c and 8.7 along c).", "Some polarisation reaches 1 per μm at 1.93 eV, and at 2.69 eV all of them do, a spread of 0.76 eV. By axis, it is first reached at 2.69 eV across c and 1.93 eV along c.", "Up to 9 eV, the mean ε₂, smoothed by 0.1 eV, has a peak of 13 at 4.3 eV.", "Light of 589 nm lies above the direct gap, so the index there is the real part of a complex one, which we haven't tested and which can change fast with the wavelength. The mean index rises by 0.3554 from 656 to 486 nm, for an Abbe number of 5.8, which doesn't count, since the crystal absorbs at or near those wavelengths.", "Sunlight (AM1.5G) offers 16.7 mA/cm² above the band gap of 1.91 eV, of which a film 500 nm thick on a mirror, with no reflection at its front, absorbs 13.9. With only the radiative loss of a perfect absorber with that gap, a film's efficiency would be 20.5%.", "Spin–orbit coupling, which is left out, narrows the least direct gap by 0.25 eV, and may move the onsets by as much. The absorption at 589 nm could then be much stronger.", "The remaining notes are on the crystal's structure and ground state.", "The ground state's band edges weren't searched for again with spin–orbit coupling, so its gap with that may be too wide."]}, "run_times": {"this_property": ["HSE06 single point with band energies (22 atoms, 3×3×3 k-mesh, bands at 2 k-points): 98 s on 32 vCPUs (Intel Xeon).", "r²SCAN+rVV10 single point with independent-particle optics (22 atoms, 3×3×3 k-mesh, 136 empty bands, k·p interpolation between the k-points): 19 min on 16 vCPUs (Intel Xeon).", "r²SCAN+rVV10 single point with independent-particle optics (22 atoms, 3×3×3 k-mesh, 1 k-point for the optics, 46 empty bands): 45 s on 4 vCPUs (AMD EPYC).", "Together these used 6.0 vCPU-hours."]}}